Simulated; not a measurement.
{"formula": "VW6Mo", "space_group": "P4/mmm", "property": "plasma frequency and Fermi velocity", "method": {"name": "r²SCAN", "program": "The DFT code and BoltzTraP2 26.3.1", "known_error": "In our tests on 28 metals, its plasma frequencies missed the measured ones by 13% in the median and were mostly too high, most of all in the magnets Fe and FeSn, at 1.7 and 2.6 times the measured."}, "notes": ["BoltzTraP2 interpolated the bands from 990 irreducible k-points. The sums over the Fermi surface are at 300 K, without spin–orbit coupling. The plasma frequency is Drude's, unscreened. All electrons are taken to have one mean free path λ, which isn't calculated. Correlations that make electrons heavier are left out."], "structure": {"cell": {"a": 4.446, "c": 6.287}, "sites": [["V", "1a", 0, 0, 0], ["W", "1b", 0, 0, 0.5], ["W", "1c", 0.5, 0.5, 0], ["W", "4i", 0, 0.5, 0.2477], ["Mo", "1d", 0.5, 0.5, 0.5]], "relaxed_in": "r²SCAN", "starting_structure": "a calculated one from the Open Quantum Materials Database"}, "values": {"plasma_frequency_eV": 6.37, "rms_fermi_velocity_1e5_m_per_s": 7.96, "resistivity_times_mean_free_path_1e-16_ohm_m2": 10.8, "lowest_plasma_frequency_eV": 6.36, "highest_plasma_frequency_eV": 6.38, "resistivity_times_mean_free_path_along_best_axis_1e-16_ohm_m2": 10.6, "resistivity_times_mean_free_path_along_worst_axis_1e-16_ohm_m2": 10.9}, "ground_state": {"method": "r²SCAN", "program": "dft", "energy_above_hull_meV_per_atom": 1, "magnetic_order": "none"}, "notes_on_the_results": {"notes": ["The plasma frequency is 6.38 eV in the ab plane and 6.36 along c, with a root mean square of 6.37. On their own k-mesh, these sums have 0.38 states per eV and atom at the Fermi level.", "The resistivity times λ is 10.9 × 10⁻¹⁶ Ω m² in the ab plane and 10.6 along c, with a harmonic mean of 10.8."]}, "run_times": {"this_property": ["r²SCAN single point with band energies, 2 runs (8 atoms, 392 k-points): 12 s (bands at 72 k-points) and 20 s (bands at 168 k-points) on 4 vCPUs (AMD EPYC).", "r²SCAN single point with band energies, 5 runs (8 atoms, 392 k-points): from 9 s (bands at 320 k-points) to 18 s (bands at 990 k-points) on 16 vCPUs (AMD EPYC), summing to 64 s.", "BoltzTraP2, band interpolation and Boltzmann transport, 4 runs (8 atoms, 11 bands): from 15 s (168 irreducible k-points) to 26 s (990 irreducible k-points) on 4 vCPUs (Intel Xeon), summing to 80 s.", "Together these used 25 vCPU-minutes."]}}